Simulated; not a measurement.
{"formula": "Pb2U3Se8", "space_group": "C2/m", "property": "plasma frequency and Fermi velocity", "method": {"name": "r²SCAN+rVV10", "program": "The DFT code and BoltzTraP2 26.3.1", "known_error": "In our tests on 28 metals, its plasma frequencies missed the measured ones by 13% in the median and were mostly too high, most of all in the magnets Fe and FeSn, at 1.7 and 2.6 times the measured."}, "notes": ["BoltzTraP2 interpolated the bands from 376 irreducible k-points. The sums over the Fermi surface are at 300 K, without spin–orbit coupling. The plasma frequency is Drude's, unscreened. All electrons are taken to have one mean free path λ, which isn't calculated. Correlations that make electrons heavier are left out.", "In reality an actinide's 5f bands are much changed by spin–orbit coupling and by correlation, which are left out, so these figures are only a rough guide wherever those bands reach the Fermi level.", "These are the figures of the magnetic order that is given, and can change much with that order.", "The remaining notes are on the crystal's structure and ground state.", "A partly filled 5f shell has several states in r²SCAN, and a calculation can end in one that is up to 0.1 eV per atom above the lowest, with another gap and another ranking of the magnetic orders.", "The ground state's moments on uranium are the spins alone, without the orbital moments that spin–orbit coupling brings. The real moments on uranium, and their order, may be quite different, or they may vanish.", "r²SCAN puts the filled 5f levels of uranium too high and the empty ones too low, which can close a gap, and then makes its magnetic order unreliable.", "r²SCAN+rVV10 can give a metal moments that are too large, or that the real one lacks, and can choose the wrong order."], "caution": "Some of these results are doubtful; see the notes after them.", "values": {"plasma_frequency_eV": 0.63, "rms_fermi_velocity_1e5_m_per_s": 1.18, "resistivity_times_mean_free_path_1e-16_ohm_m2": 174, "lowest_plasma_frequency_eV": 0.12, "highest_plasma_frequency_eV": 0.97, "resistivity_times_mean_free_path_along_best_axis_1e-16_ohm_m2": 90.9, "resistivity_times_mean_free_path_along_worst_axis_1e-16_ohm_m2": null, "spin_polarisation_of_current_percent": 100}, "structure": {"cell": {"a": 14.704, "b": 8.303, "c": 7.192, "beta": 108.67}, "sites": [["Pb", "4i", 0.2577, 0, 0.8345], ["U", "2a", 0, 0, 0], ["U", "4h", 0, 0.2586, 0.5], ["Se", "4i", 0.1098, 0, 0.4086], ["Se", "4i", 0.3858, 0, 0.5685], ["Se", "8j", 0.1141, 0.237, 0.8991]], "relaxed_in": "r²SCAN+rVV10", "starting_structure": "a calculated one from the Alexandria database"}, "ground_state": {"method": "r²SCAN+rVV10", "program": "dft", "energy_above_hull_meV_per_atom": 88, "magnetic_order": "ferromagnetic", "kind_of_order_is_decided_in_this_method": false}, "notes_on_the_results": {"notes": ["The plasma frequency is 0.97 eV along b, 0.49 along c and 0.12 normal to the bc plane, with a root mean square of 0.63.", "The resistivity times λ is 90.9 × 10⁻¹⁶ Ω m² along b, 169 along c and 2800 normal to the bc plane, with a harmonic mean of 174. A product of over 999 isn't given as a value, since it is only rough, and the k-mesh's noise can make it far too low.", "The mean plasma frequency is 0.63 eV for the majority spin and 0.00 eV for the minority spin, which add in squares. In these sums the two spins have 0.35 and 0.00 states per eV and atom. With one relaxation time, the current's spin polarisation is 100%, in favour of the majority spin.", "A plasma frequency under 0.2 eV may be mostly the k-mesh's noise.", "The remaining notes are on the crystal's structure and ground state.", "The magnetic order is undecided, since the lowest states are too close to rank with confidence."]}, "run_times": {"this_property": ["r²SCAN+rVV10 single point with band energies, 5 runs (13 atoms, 288 k-points, spin-polarised): from 2.1 min (bands at 320 k-points) to 3.9 min (bands at 376 k-points) on 16 vCPUs (Intel Xeon), summing to 13 min.", "BoltzTraP2, band interpolation and Boltzmann transport, 3 runs (13 atoms, 5 bands): from 2 s (55 irreducible k-points) to 3 s (376 irreducible k-points) on 4 vCPUs (AMD EPYC), summing to 8 s.", "Together these used 3.4 vCPU-hours."]}}